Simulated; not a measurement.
{"formula": "Na2Ni2CoO6", "space_group": "C2/m", "property": "relaxed structure and formation energy", "method": {"name": "r²SCAN+U (U = 2.4 eV on Ni and 2.3 eV on Co)", "program": "dft", "known_error": "On oxides and halides with a U in our tests, it missed measured formation enthalpies by 0.03 eV per atom and volumes by 1% on average. Its competing phases and elements may have used any of our builds. Put on one zero, their energies agreed within 0.13 meV per atom in nine of ten, but about one magnetic run in fifty ended in another state."}, "notes": ["A learned potential took the relaxation's first steps, and DFT finished it. No distortion of lower symmetry was looked for, except any that an order of spins or orbitals brings, so the crystal may be unstable against one.", "The hull is built from a list of measured and predicted phases of these elements, in the same method. Most of those were relaxed by a learned potential and then loosely by DFT, which in a few left the potential's cell as it was.", "The energies of the metals with a U, and of O₂, F₂ and Cl₂, each have a shift that is fitted to measured formation enthalpies.", "A label such as O1 counts that element's sites, in the structure's order.", "The formation energy is relative to bcc Na, Ni's fitted energy, Co's fitted energy and O₂'s fitted energy.", "Its gap is called direct or indirect in the zone of the magnetic cell, which is twice as large as the crystal's primitive cell and folds its bands.", "In our tests on oxides, the gap in r²SCAN with a U missed measured ones by 0.5 eV on average, and was about as often too wide as too narrow.", "r²SCAN+U can choose the wrong magnetic order, or give one to a crystal that really has none."], "caution": "Some of these results are doubtful; see the notes after them.", "values": {"formation_energy_eV_per_atom": -1.274, "energy_above_hull_meV_per_atom": 24, "band_gap_eV": 0.81, "gap_is_direct": false, "least_direct_gap_eV": 0.91, "density_g_per_cm3": 4.61, "volume_Å3_per_atom": 10.43, "magnetic_order": "antiferromagnetic", "kind_of_order_is_decided_in_this_method": false, "net_moment_μB_per_formula_unit": 0.0, "dimensions_of_bonding": 3, "is_polar": false, "nearest_neighbours_Å": {"Co–O": 1.86, "Ni–O": 1.88, "Na–O": 2.33}, "neighbours": {"Na": "6 O (2 at 2.33 and 4 at 2.36 Å)", "Ni": "6 O (2 at 1.88, 2 at 1.91 and 2 at 2.09 Å) [NiO₆ octahedron, uneven bonds, angles 80 to 99°]", "Co": "6 O (4 at 1.86 and 2 at 1.93 Å) [CoO₆ octahedron, angles 84 to 96°]", "O1": "2 Ni at 1.91 Å, 1 Co at 1.93 Å and 2 Na at 2.36 Å", "O2": "1 Co at 1.86 Å, 2 Ni at 1.88 and 2.09 Å and 2 Na at 2.33 and 2.36 Å"}, "shortest_distances_of_other_pairs_Å": {"Ni–Ni": 2.78, "Ni–Co": 2.79, "Na–Na": 2.87, "Na–Ni": 3.14, "Na–Co": 3.18}, "lowest_mixture_of_other_formulas": [{"formula": "NaNi2O4", "space_group": "P2_1/m", "share_of_atoms": 0.636, "formation_energy_eV_per_atom": -1.155, "structure_is_from": "our own calculations"}, {"formula": "NaCoO2", "space_group": "R-3m", "share_of_atoms": 0.364, "formation_energy_eV_per_atom": -1.532, "structure_is_from": "the Materials Project"}], "energy_above_that_mixture_meV_per_atom": 18}, "structure": {"cell": {"a": 5.127, "b": 8.354, "c": 5.675, "beta": 109.23}, "sites": [["Na", "4g", 0, 0.1722, 0], ["Ni", "4h", 0, 0.3338, 0.5], ["Co", "2c", 0, 0, 0.5], ["O", "4i", 0.2612, 0, 0.3213], ["O", "8j", 0.212, 0.1652, 0.6894]], "relaxed_in": "r²SCAN+U (U = 2.4 eV on Ni and 2.3 eV on Co)", "before_relaxation": {"source": "a calculated one from the Alexandria database", "space_group": "C2/m", "cell": {"a": 5.181, "b": 8.481, "c": 5.744, "beta": 109.06}, "sites": [["Na", "4g", 0, 0.1725, 0], ["Ni", "4h", 0, 0.3333, 0.5], ["Co", "2c", 0, 0, 0.5], ["O", "4i", 0.2606, 0, 0.3238], ["O", "8j", 0.2099, 0.1665, 0.6892]]}}, "notes_on_the_results": {"notes": ["A like structure relaxes to a lower minimum, which may have another magnetic order, so the kind of order isn't decided.", "Through its 6 O, Na shares edges with 3 Na, 4 Ni and 2 Co, and corners with 4 Ni and 2 Co. Through its 6 O, Ni shares edges with 4 Na, 3 Ni and 3 Co, and corners with 4 Na. Through its 6 O, Co shares edges with 4 Na and 6 Ni, and corners with 4 Na.", "The crystal lies 24 meV per atom above another structure of this formula, one from Alexandria in space group C2, which starts out like this one and relaxes to a lower minimum that is 2% smaller in volume. That structure has a formation energy of −1.298 eV per atom and 10.2 Å³ per atom, and is listed with 11 atoms in its primitive cell. On its own mesh of k-points, that structure's gap is 0.7 eV in r²SCAN+U (a full calculation may find another magnetic order, and a gap that differs by about 1 eV).", "Occupations of the d shells' natural orbitals, out of 1 for each spin, with U = 2.3 eV on Co and 2.4 eV on Ni: Ni, majority 1.00 × 3, 0.99, 0.60 and minority 1.00 × 2, 0.99, 0.36, 0.25; Co, majority 1.00, 0.99 × 2, 0.52 × 2 and minority 0.99 × 2, 0.48, 0.35, 0.24.", "The electrons with a U may settle in several states, and this is the lowest that a search found in this cell."]}, "run_times": {"relaxation_and_ground_state": ["The learned potential PET-OMat, first guess at the structure, which DFT may not use (11 atoms): 12 s on 4 vCPUs (AMD EPYC).", "r²SCAN+U single point, 24 runs: from 14 s (11 atoms, 100 k-points, light settings) to 2.6 min (11 atoms, 100 k-points, spin-polarised) on 4 vCPUs (Intel Xeon), summing to 17 min.", "r²SCAN+U single point, 14 runs (spin-polarised): from 9 s (22 atoms, 60 k-points, light settings) to 47 s (22 atoms, 192 k-points) on 16 vCPUs (Intel Xeon), summing to 4.3 min.", "r²SCAN+U search for the lowest filling of the orbitals, 3 runs (spin-polarised, light settings): from 35 s (22 atoms, 12 k-points) to 8.3 min (11 atoms, 3×3×3 k-mesh) on 4 vCPUs (Intel Xeon), summing to 12 min.", "r²SCAN+U single point, 3 runs (11 atoms, spin-polarised): from 5.9 min (100 k-points) to 12 min (84 k-points) on 4 vCPUs (Intel Xeon), summing to 27 min.", "r²SCAN+U relaxation, 7 runs: from 12 s (11 atoms, 360 k-points, 4 steps) to 71 s (22 atoms, 90 k-points, spin-polarised, 7 steps) on 16 vCPUs (Intel Xeon), summing to 4.0 min.", "r²SCAN+U single point with band energies, 2 runs (22 atoms, 192 k-points, spin-polarised): 28 s (bands at 29 k-points) and 47 s (bands at 150 k-points) on 16 vCPUs (Intel Xeon).", "Together these used 6.3 vCPU-hours."]}}